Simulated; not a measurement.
{"formula": "Zr3Co2CuAl3", "space_group": "P-62m", "property": "surface energy and work function", "of": {"face": "(1 1 -2 0)", "terminations": ["Zr, with Co2Cu at 0.66 Å beneath it as cut", "2 Zr, with Al at 0.38 Å beneath it as cut"]}, "method": {"name": "r²SCAN on a slab", "program": "dft", "known_error": "In our r²SCAN tests on four faces of Fe and Ni, work functions were 0.25 to 1.0 eV too low, and Fe's mean surface energy matched measurement; other magnets' are untested."}, "notes": ["The slab was started in the crystal's magnetic order, and no other was tried at the face.", "The surface stress is rough: in our test on one face of a metal, it went from 0.8 to 1.9 N/m with the mesh and the thickness.", "The moments are sizes, for each element's outermost atoms, however deep those lie. Each is within a sphere whose radius is about 0.4 of its atom's shortest bond, so a change in that bond at the face changes the value by that alone.", "The slab's two sides differ, so its energy and stress are their means, and any pair of numbers is in the order of the terminations.", "The slab is bare and stoichiometric. A learned potential (PET-OMat) chose its cut and starting positions, from which r²SCAN relaxed it, with its middle held. A reconstruction may have been missed, and no other thickness was tried.", "The remaining notes are on the crystal's structure and ground state.", "r²SCAN can give a metal moments that are too large, or that the real one lacks, and can choose the wrong order."], "structure": {"cell": {"a": 7.062, "c": 3.348}, "sites": [["Zr", "3f", 0.4072, 0, 0], ["Co", "2d", "1/3", "2/3", 0.5], ["Cu", "1a", 0, 0, 0], ["Al", "3g", 0.7426, 0, 0.5]], "relaxed_in": "r²SCAN", "starting_structure": "a calculated one from the Open Quantum Materials Database", "slab": {"atoms": 27, "thickness_A": 10.6, "surface_cell": {"a": 3.35, "b": 12.23, "gamma": 90.0}}}, "values": {"mean_surface_energy_J_per_m2": 2.27, "work_function_eV": [3.84, 3.81], "mean_tensile_surface_stress_averaged_over_directions_N_per_m": 0.6, "outer_atoms_move_out_from_slab_middle_A": [{"Zr": -0.16}, {"Zr": -0.27}], "moment_within_spheres_of_topmost_atoms_μB": [{"Co": 1.46}, {"Co": 0.59}], "their_moment_within_spheres_in_the_crystal_μB": [{"Co": 1.22}, {"Co": 1.22}]}, "ground_state": {"method": "r²SCAN", "program": "dft", "energy_above_hull_meV_per_atom": 0, "magnetic_order": "antiferromagnetic"}, "notes_on_the_results": {"notes": ["The cut breaks 19.5 Zr–Al (3.02 Å), 9.8 Zr–Co (2.72 Å), 7.3 Zr–Cu (2.88 Å), 4.9 Co–Al (2.66 Å) and 4.9 Cu–Al (2.47 Å) bonds per nm², for the two new faces together.", "Another cut of this face gives 2.19 J/m², as the mean of its two sides."]}, "run_times": {"this_property": ["The learned potential PET-OMat, first guess at the structure, which DFT may not use (9 atoms): 10 s on 4 vCPUs (AMD EPYC).", "The learned potential PET-OMat, screening and relaxations of candidate slabs, 3 runs (at most 96 atoms): from 53 s (1 face) to 3.4 min (9 faces) on 16 vCPUs (AMD EPYC), summing to 5.4 min.", "r²SCAN relaxation in a fixed cell, 5 runs (spin-polarised, cell with vacuum): from 2.6 min (27 atoms, 33 k-points, 6 steps) to 4.8 min (45 atoms, 25 k-points, 6 steps) on 16 vCPUs, summing to 19 min.", "r²SCAN single point, 9 runs (spin-polarised): from 84 s (9 atoms, 1,496 k-points) to 7.5 min (45 atoms, 49 k-points, cell with vacuum) on 16 vCPUs, summing to 28 min.", "Together these used 14 vCPU-hours.", "These runs were for 5 cuts of its faces together."]}}